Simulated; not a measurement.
{"formula": "YZnSn2", "space_group": "P4/nmm", "property": "dilute substitutional solute", "of": {"solute": "Mg"}, "method": {"name": "r²SCAN supercell, relaxed in a fixed cell and corrected for its strain", "program": "dft", "known_error": "In pure non-magnetic metals, plain r²SCAN missed 22 measured heats of solution by 0.13 eV on average and up to 0.5, 32 changes of volume by 0.6 Å³ and up to 3.8, with transition metals' the worst, and 18 bindings with a vacancy by 0.07 eV and up to 0.2, and all three heats at saturation were 0.3 to 0.7 eV too high; no compound was checked."}, "notes": ["One atom of Mg took the place of one of Zn or Sn or Y in a supercell of 48 atoms that repeats every 9.7 Å, and the atoms were relaxed in the fixed cell. Each of four unlike sites was calculated.", "An element's sites are numbered in the order in which the structure lists them.", "The values leave out spin–orbit coupling.", "The remaining notes are on the crystal's structure and ground state.", "r²SCAN puts grey tin, the reference for Sn, about 0.1 eV per atom too far below white tin, the metal (against the real difference in Mehl et al., arXiv:2010.07168). So a metal's formation energy can be about 0.1 eV too high for each Sn atom, as our fit to measured intermetallics also finds, with a wide scatter. That changes its energy above the hull only where elemental Sn is a competing phase."], "structure": {"origin_choice": 2, "cell": {"a": 4.334, "c": 9.9}, "sites": [["Y", "2c", 0.25, 0.25, 0.2497], ["Zn", "2a", 0.75, 0.25, 0], ["Sn", "2b", 0.75, 0.25, 0.5], ["Sn", "2c", 0.25, 0.25, 0.8224]], "relaxed_in": "r²SCAN", "starting_structure": "a calculated one from the Materials Project"}, "values": {"heat_of_solution_from_its_element_eV": null, "heat_of_solution_at_saturation_eV": null, "change_of_volume_Å3_per_solute_atom": null}, "ground_state": {"method": "r²SCAN", "program": "dft", "energy_above_hull_meV_per_atom": 32, "magnetic_order": "none"}, "notes_on_the_results": {"notes": ["With the Mg on Sn1, a check fails. One Zn lies 8.5 Å away, about as far as the supercell reaches, yet its bond to one Zn, which is 6.6 Å from the defect, goes from 3.06 to 3.35 Å. So the distortion may be that of the defect and its copies together, and a lone one's may differ. So the numbers below are only as calculated, and none counts as a value.", "Its heat of solution on Zn is −0.27 eV, counted from hcp Mg (space group P6_3/mmc), so dissolving it gives off heat. By these energies the host lies above a mixture of other phases, and so can't grow in equilibrium. The conditions that those would set stand in for its growth, and of them the one that favours the solute most is taken, with a chemical potential, counted from the element at 0 K, of −0.14 eV for Zn, in equilibrium with elemental Sn, solid YZnSn from the Materials Project and solid Y₂Sn₅ (structure by analogy). The heat would be 0.09 eV on Sn2, 0.27 eV on Sn1 and 0.45 eV on Y, in the growth that favours each. So those differences needn't be site preferences. The Mg prefers the site of Zn to that of Sn2 by 0.35 eV where the host is grown poorest in Zn or Sn, and the site of Zn to that of Sn2 by 0.30 eV where it is poorest in Y. At saturation the heat on Zn is 0.13 eV, with chemical potentials, counted from the elements at 0 K, of −0.39 eV for Mg and −0.14 eV for Zn, in equilibrium with elemental Sn, solid YZnSn from the Materials Project, solid Mg₂Sn from the Materials Project and solid Y₂Sn₅ (structure by analogy). That heat depends on how stable solid Y₂Sn₅ really is, for which only a predicted structure was used. The higher the heat at saturation, the less dissolves. The host lies 32 meV per atom above its competing phases of other formulas, and is taken as level with them for the chemical potentials, which is a convention: setting them by the host and some of those phases could move a heat by many times that much.", "With the Mg on Zn, relaxing moves the nearest atoms: 4 Sn by 0.03 to 0.16 Å outwards; 4 Zn by 0.10 Å inwards on average; 4 Y by 0.06 Å outwards on average. The Mg ends 0.07 Å off the site, and as nearest neighbours has 4 Sn at 2.86 to 2.91 Å, 4 Zn at 2.95 to 3.00 Å and 4 Y at 3.31 to 3.38 Å. By the cell's stress and the host's bulk modulus, each atom of Mg would swell the crystal by 6.2 Å³, or 27% of a mean atom's volume. The solute is set against the supercell relaxed without it, which lies 0.02 eV above the undistorted crystal. This state has no moments, and no run started with one on the solute.", "On Sn2 the Mg would change the volume by +0.4 Å³, ends 0.90 Å off the site, and has 4 Zn at 2.96 Å, 4 Sn at 3.12 to 3.18 Å and 4 Y at 3.18 to 3.22 Å. On Y it would change the volume by −0.4 Å³, and has 8 Sn at 3.02 to 3.33 Å and 4 Zn at 3.27 to 3.44 Å.", "No site between the atoms was calculated. Each cell was relaxed again after the Mg had been pushed 0.3 Å off its place, so that no symmetry could hold it. That gained no more than 0.02 eV. A lower form may still have been missed. Zero-point motion and the entropy of vibrations are left out."]}, "run_times": {"this_property": ["Choice of a supercell: 2 s on 16 vCPUs (AMD EPYC).", "r²SCAN single point, 11 runs: from 23 s (8 atoms, 864 k-points) to 11 min (48 atoms, 144 k-points) on 16 vCPUs, summing to 42 min.", "r²SCAN relaxation in a fixed cell, 12 runs (48 atoms, 18 k-points): from 59 s (5 steps) to 2.5 min (9 steps) on 16 vCPUs (AMD EPYC), summing to 18 min.", "Together these used 16 vCPU-hours.", "Its runs, timed or not, include those on the perfect crystal, but not any shared ones behind its elements' energies and its competing phases."]}}